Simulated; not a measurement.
{"formula": "Sr2GaRhO5", "space_group": "Cmc2_1", "property": "relaxed structure and formation energy", "method": {"name": "r²SCAN", "program": "dft", "known_error": "On oxides and halides in our tests, it missed measured formation enthalpies by 0.07 eV per atom and volumes by 1% on average. Its competing phases and elements may have used one too. Put on one zero, their energies agreed within 0.13 meV per atom in nine of ten, but about one magnetic run in fifty ended in another state."}, "notes": ["A learned potential took the relaxation's first steps, and DFT finished it. No distortion of lower symmetry was looked for, except any that an order of spins or orbitals brings, so the crystal may be unstable against one.", "The hull is built from a list of measured and predicted phases of these elements, in the same method. Most of those were relaxed by a learned potential and then loosely by DFT, which in a few left the potential's cell as it was.", "In our tests the cohesive energies of 22 transition metals missed by 0.4 eV per atom on average, and a compound carries its elements' errors in proportion.", "A label such as Sr1 counts that element's sites, in the structure's order.", "Our list of phases has no other structure of this formula, so none was compared.", "In our tests on compounds of Rh, Ir, Pd, Pt or Au with oxygen or a halogen, the gap in r²SCAN was typically 30 to 50% narrower than HSE06's, which may itself be too wide."], "values": {"formation_energy_eV_per_atom": -2.217, "energy_above_hull_meV_per_atom": 46, "cohesive_energy_eV_per_atom": 5.11, "band_gap_eV": 1.61, "gap_is_direct": false, "least_direct_gap_eV": 1.66, "density_g_per_cm3": 6.17, "volume_Å3_per_atom": 12.8, "magnetic_order": "none", "dimensions_of_bonding": 3, "is_polar": true, "nearest_neighbours_Å": {"Ga–O": 1.82, "Rh–O": 2.05, "Sr–O": 2.39}, "neighbours": {"Sr1": "8 O (6 at 2.39 to 2.67 and 2 at 3.01 Å)", "Sr2": "8 O (7 at 2.50 to 2.68 and 1 at 3.04 Å)", "Ga": "5 O at 1.82 to 2.12 Å [GaO₅ trigonal bipyramid]", "Rh": "6 O at 2.05 to 2.20 Å [RhO₆ octahedron, angles 75 to 104°]", "O1": "2 Ga at 1.91 Å, 1 Rh at 2.05 Å and 2 Sr at 2.67 and 3.04 Å", "O2": "2 Rh at 2.10 Å (104° apart) and 3 Sr (1 at 2.39 and 2 at 2.54 Å)", "O3": "2 Rh at 2.11 Å, 1 Ga at 2.12 Å and 3 Sr (1 at 2.50 and 2 at 3.01 Å)", "O4": "1 Ga at 2.07 Å, 1 Rh at 2.20 Å (Ga–O–Rh 171°) and 4 Sr (2 at 2.52 and 2 at 2.68 Å)", "O5": "1 Ga at 1.82 Å and 4 Sr (2 at 2.46 and 2 at 2.50 Å)"}, "shortest_distances_of_other_pairs_Å": {"Ga–Rh": 3.04, "Sr–Rh": 3.09, "Sr–Ga": 3.26, "Sr–Sr": 3.31, "Ga–Ga": 3.31, "Rh–Rh": 3.31}, "lowest_mixture_of_other_formulas": [{"formula": "Sr3GaRhO6", "space_group": "R-3c", "share_of_atoms": 0.524, "formation_energy_eV_per_atom": -2.405, "structure_is_by_analogy": true}, {"formula": "Sr3Ga4O9", "space_group": "P-1", "share_of_atoms": 0.254, "formation_energy_eV_per_atom": -2.548, "structure_is_from": "the Materials Project"}, {"formula": "SrRh2O4", "space_group": "Pnma", "share_of_atoms": 0.222, "formation_energy_eV_per_atom": -1.602, "structure_is_by_analogy": true}], "energy_above_that_mixture_meV_per_atom": 46}, "structure": {"cell": {"a": 3.309, "b": 13.297, "c": 10.473}, "sites": [["Sr", "4a", 0, 0.1047, 0], ["Sr", "4a", 0, 0.1464, 0.3796], ["Ga", "4a", 0, 0.4719, 0.229], ["Rh", "4a", 0, 0.2128, 0.6626], ["O", "4a", 0, 0.0589, 0.6473], ["O", "4a", 0, 0.2814, 0.0399], ["O", "4a", 0, 0.3177, 0.2811], ["O", "4a", 0, 0.3775, 0.6805], ["O", "4a", 0, 0.4936, 0.8974]], "relaxed_in": "r²SCAN", "before_relaxation": {"source": "a calculated one from the Alexandria database", "space_group": "Cmc2_1", "cell": {"a": 3.356, "b": 13.436, "c": 10.711}, "sites": [["Sr", "4a", 0, 0.1018, 0], ["Sr", "4a", 0, 0.1459, 0.3686], ["Ga", "4a", 0, 0.4664, 0.2237], ["Rh", "4a", 0, 0.2146, 0.6494], ["O", "4a", 0, 0.0598, 0.6387], ["O", "4a", 0, 0.2796, 0.0268], ["O", "4a", 0, 0.3144, 0.2658], ["O", "4a", 0, 0.3786, 0.6741], ["O", "4a", 0, 0.4961, 0.8888]]}}, "notes_on_the_results": {"notes": ["Through its 8 O, Sr1 shares faces with 3 Sr, edges with 3 Sr, 4 Ga and 3 Rh, and corners with 4 Sr and 3 Rh. Through its 8 O, Sr2 shares faces with 3 Sr and 1 Rh, edges with 3 Sr, 2 Ga and 2 Rh, and corners with 4 Sr, 3 Ga and 2 Rh. Through its 5 O, Ga shares edges with 6 Sr and 2 Rh, and corners with 3 Sr, 2 Ga (Ga–O–Ga 120°) and 1 Rh. Through its 6 O, Rh shares a face with 1 Sr, edges with 5 Sr, 2 Ga and 2 Rh, and corners with 5 Sr and 1 Ga.", "The formation energy is relative to fcc Sr (ferromagnetic in r²SCAN, unlike the real metal; the moments lower that metal by about 8 meV per Sr atom), α-Ga, fcc Rh and O₂ molecules.", "No moments survive from a start with parallel spins.", "The band gap is indirect, from the zone-boundary point k = (0.5, 0.5, 0) to Γ. The least direct gap lies at Γ. Here k is in the reciprocal axes of the conventional cell."]}, "run_times": {"relaxation_and_ground_state": ["The learned potential PET-MAD, first guess at the structure, which DFT may not use (18 atoms): 13 s on 4 vCPUs (AMD EPYC).", "r²SCAN single point, 2 runs (18 atoms): 37 s (81 k-points, spin-polarised) and 40 s (180 k-points) on 4 vCPUs (AMD EPYC).", "r²SCAN relaxation (18 atoms, 81 k-points, 7 steps): 15 s on 16 vCPUs (AMD EPYC).", "r²SCAN single point with band energies (18 atoms, 81 k-points, bands at 70 k-points): 17 s on 16 vCPUs (AMD EPYC).", "r²SCAN single point with band energies (18 atoms, 81 k-points, bands at 9 k-points): 23 s on 4 vCPUs (AMD EPYC).", "Together these used 16 vCPU-minutes."]}}